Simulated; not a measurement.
{"material": "amorphous Ti₀.₆B₀.₄O₁.₃₁N₀.₃₃ on GaN", "family": "amorphous insulators on GaN and silicon carbide", "design": {"channel": "GaN", "host": "Ti", "guest": "B", "share": 0.4, "nitrogen": 0.2}, "what": "one periodic stack of amorphous Ti₀.₆B₀.₄O₁.₃₁N₀.₃₃ and GaN(0001), with two interfaces", "formula": "Ga120Ti28B19H18N137O68", "method": "Quenched from the melt with the learned potential PET-MAD, and partly relaxed in r²SCAN with the channel's inner planes held. The barriers use this stack's line-up, HSE06 edges for the channel, and dielectric-dependent PBE0 edges for the vibrating glass. The channel is two mirrored halves, whose backs are capped with hydrogen and face each other across a gap.", "check_against_measurements": {"summary": "Barriers for holes were compared with 18 photoemission values from three groups, mostly of simple oxides on GaN. A change of insulator within one group's values was 0.63 eV off, against 1.03 eV for predicting no change, but among the metal oxides alone it was hardly better than predicting no change. Barriers for electrons failed the same check (1.6 eV off, no better than no change), and oxynitrides, the interface's own dipole and the other properties are unchecked.", "properties": {"barrier for holes": {"bar": "missed, with an error in a change of 0.63 eV, where 0.5 was allowed and predicting no change gives 1.03", "least_change_taken_as_resolved": "0.65 eV"}}, "failed": {"barrier for electrons": "an error in a change of 1.63 eV, against a bar of 0.50 and 1.60 for predicting no change"}}, "known_limit": "Against 12 measured cases on GaN and SiC, ten of this method's conduction edges were within about 0.8 eV, as often high as low. MgO's was about 3 eV too low, and that of an oxide of Al and Ti 1.5 eV too high. So a change in the barrier for electrons between insulators was no better than predicting none.", "caveats": ["By our own rule, a cell is partly crystallised if its cations' strongest Bragg peak is over half a perfect crystal's. Glassy ones have 0.15 to 0.4 of it, and some lie between.", "The hybrid's gaps of these glasses can miss those of real films by about 2 eV either way. Silica's is 9.9 eV against a measured 8.9 (Afanas'ev and Stesmans, 2000), and MgO's barriers on GaN are 2.3 eV for holes and 0.1 for electrons, against a measured 1.2 and 2.8 (Supardan and colleagues, 2019)."], "against_photoemission": "This very pair wasn't compared. In the check's TiO₂ on GaN, the insulator's conduction edge over the channel's valence edge is 0.53 eV above one group's measured value, and the barrier for holes is 0.34 eV above one group's measured value. Nitrogen moves the valence edge, and this design may miss by another amount.", "quench_ps": 13.8, "partly_crystallised": false, "strongest_bragg_peak_of_the_cations": 0.201, "barriers_ev": {"electrons": 0.584, "holes": 0.576}, "r2scan_gap_at_one_k_point_ev": 1.851, "largest_force_left_ev_angstrom": 0.097, "structure_from_learned_potential": {"lattice_angstrom": [[9.567, 5.524, 0.0], [-9.567, 5.524, 0.0], [0.0, 0.0, 47.267]], "sites_fractional": [["Ga", 0.9991, 0.5028, 0.5921], ["Ga", 0.1716, 0.8304, 0.5947], ["Ga", 0.0045, 0.9972, 0.5934], ["Ga", 0.1654, 0.3262, 0.595], ["Ga", 0.3354, 0.6667, 0.5862], ["Ga", 0.3355, 0.1655, 0.5914], ["Ga", 0.5026, 0.4972, 0.5928], ["Ga", 0.6648, 0.8276, 0.594], ["Ga", 0.4987, 0.9994, 0.5924], ["Ga", 0.6695, 0.3349, 0.5918], ["Ga", 0.8333, 0.6679, 0.5969], ["Ga", 0.8344, 0.1667, 0.5959], ["N", 0.1681, 0.6642, 0.5781], ["N", 0.3316, 0.9975, 0.5792], ["N", 0.1674, 0.1649, 0.5791], ["N", 0.332, 0.4959, 0.5811], ["N", 0.5022, 0.8339, 0.579], ["N", 0.5007, 0.3314, 0.5787], ["N", 0.6684, 0.6643, 0.5794], ["N", 0.8342, 0.998, 0.582], ["N", 0.6685, 0.165, 0.5806], ["N", 0.8341, 0.5038, 0.5797], ["N", 0.0028, 0.8282, 0.5811], ["N", 0.002, 0.3341, 0.5816], ["Ga", 0.1654, 0.6668, 0.5373], ["Ga", 0.3324, 0.9992, 0.5383], ["Ga", 0.1665, 0.1661, 0.5383], ["Ga", 0.333, 0.4974, 0.5382], ["Ga", 0.5022, 0.835, 0.5376], ["Ga", 0.5002, 0.333, 0.5379], ["Ga", 0.6679, 0.6664, 0.5388], ["Ga", 0.8337, 1.0, 0.5396], ["Ga", 0.6676, 0.1667, 0.5389], ["Ga", 0.8332, 0.5016, 0.5387], ["Ga", 0.9999, 0.8317, 0.5395], ["Ga", 0.0002, 0.3331, 0.5394], ["N", 0.0, 0.5, 0.5251], ["N", 0.1667, 0.8333, 0.5251], ["N", 0.0, 0.0, 0.5251], ["N", 0.1667, 0.3333, 0.5251], ["N", 0.3333, 0.6667, 0.5251], ["N", 0.3333, 0.1667, 0.5251], ["N", 0.5, 0.5, 0.5251], ["N", 0.6667, 0.8333, 0.5251], ["N", 0.5, 0.0, 0.5251], ["N", 0.6667, 0.3333, 0.5251], ["N", 0.8333, 0.6667, 0.5251], ["N", 0.8333, 0.1667, 0.5251], ["Ga", 0.0, 0.5, 0.4837], ["Ga", 0.1667, 0.8333, 0.4837], ["Ga", 0.0, 0.0, 0.4837], ["Ga", 0.1667, 0.3333, 0.4837], ["Ga", 0.3333, 0.6667, 0.4837], ["Ga", 0.3333, 0.1667, 0.4837], ["Ga", 0.5, 0.5, 0.4837], ["Ga", 0.6667, 0.8333, 0.4837], ["Ga", 0.5, 0.0, 0.4837], ["Ga", 0.6667, 0.3333, 0.4837], ["Ga", 0.8333, 0.6667, 0.4837], ["Ga", 0.8333, 0.1667, 0.4837], ["N", 0.1667, 0.6667, 0.4702], ["N", 0.3333, 1.0, 0.4702], ["N", 0.1667, 0.1667, 0.4702], ["N", 0.3333, 0.5, 0.4702], ["N", 0.5, 0.8333, 0.4702], ["N", 0.5, 0.3333, 0.4702], ["N", 0.6667, 0.6667, 0.4702], ["N", 0.8333, 1.0, 0.4702], ["N", 0.6667, 0.1667, 0.4702], ["N", 0.8333, 0.5, 0.4702], ["N", 0.0, 0.8333, 0.4702], ["N", 1.0, 0.3333, 0.4702], ["Ga", 0.1667, 0.6667, 0.4288], ["Ga", 0.3333, 1.0, 0.4288], ["Ga", 0.1667, 0.1667, 0.4288], ["Ga", 0.3333, 0.5, 0.4288], ["Ga", 0.5, 0.8333, 0.4288], ["Ga", 0.5, 0.3333, 0.4288], ["Ga", 0.6667, 0.6667, 0.4288], ["Ga", 0.8333, 1.0, 0.4288], ["Ga", 0.6667, 0.1667, 0.4288], ["Ga", 0.8333, 0.5, 0.4288], ["Ga", 0.0, 0.8333, 0.4288], ["Ga", 1.0, 0.3333, 0.4288], ["N", 0.0, 0.5, 0.4152], ["N", 0.1667, 0.8333, 0.4152], ["N", 0.0, 0.0, 0.4152], ["N", 0.1667, 0.3333, 0.4152], ["N", 0.3333, 0.6667, 0.4152], ["N", 0.3333, 0.1667, 0.4152], ["N", 0.5, 0.5, 0.4152], ["N", 0.6667, 0.8333, 0.4152], ["N", 0.5, 0.0, 0.4152], ["N", 0.6667, 0.3333, 0.4152], ["N", 0.8333, 0.6667, 0.4152], ["N", 0.8333, 0.1667, 0.4152], ["Ga", 0.0, 0.5, 0.3738], ["Ga", 0.1667, 0.8333, 0.3738], ["Ga", 0.0, 0.0, 0.3738], ["Ga", 0.1667, 0.3333, 0.3738], ["Ga", 0.3333, 0.6667, 0.3738], ["Ga", 0.3333, 0.1667, 0.3738], ["Ga", 0.5, 0.5, 0.3738], ["Ga", 0.6667, 0.8333, 0.3738], ["Ga", 0.5, 0.0, 0.3738], ["Ga", 0.6667, 0.3333, 0.3738], ["Ga", 0.8333, 0.6667, 0.3738], ["Ga", 0.8333, 0.1667, 0.3738], ["N", 0.1667, 0.6667, 0.3603], ["N", 0.3333, 1.0, 0.3603], ["N", 0.1667, 0.1667, 0.3603], ["N", 0.3333, 0.5, 0.3603], ["N", 0.5, 0.8333, 0.3603], ["N", 0.5, 0.3333, 0.3603], ["N", 0.6667, 0.6667, 0.3603], ["N", 0.8333, 1.0, 0.3603], ["N", 0.6667, 0.1667, 0.3603], ["N", 0.8333, 0.5, 0.3603], ["N", 0.0, 0.8333, 0.3603], ["N", 1.0, 0.3333, 0.3603], ["H", 0.3333, 1.0, 0.3387], ["H", 0.1667, 0.1667, 0.3387], ["H", 0.3333, 0.5, 0.3387], ["H", 0.5, 0.8333, 0.3387], ["H", 0.6667, 0.6667, 0.3387], ["H", 0.6667, 0.1667, 0.3387], ["H", 0.8333, 0.5, 0.3387], ["H", 0.0, 0.8333, 0.3387], ["H", 1.0, 0.3333, 0.3387], ["Ga", 0.999, 0.5066, 0.0027], ["Ga", 0.164, 0.8369, 0.0005], ["Ga", 0.9923, 0.0001, 0.0012], ["Ga", 0.1626, 0.3355, 0.0006], ["Ga", 0.3339, 0.6736, 0.0013], ["Ga", 0.3262, 0.1621, 0.0011], ["Ga", 0.504, 0.5053, 0.9986], ["Ga", 0.667, 0.8372, 0.001], ["Ga", 0.4992, 0.0018, 0.9989], ["Ga", 0.6733, 0.3396, 0.9993], ["Ga", 0.8288, 0.6688, 0.0007], ["Ga", 0.8368, 0.1729, 0.0001], ["N", 0.1659, 0.6717, 0.0142], ["N", 0.3331, 0.9986, 0.0142], ["N", 0.1616, 0.1675, 0.0141], ["N", 0.3344, 0.5035, 0.0119], ["N", 0.5017, 0.8381, 0.0138], ["N", 0.4991, 0.3329, 0.0113], ["N", 0.6646, 0.6702, 0.0146], ["N", 0.8298, 0.0048, 0.0149], ["N", 0.6657, 0.1685, 0.0122], ["N", 0.8318, 0.505, 0.0151], ["N", 0.9971, 0.8342, 0.0138], ["N", 0.9992, 0.3408, 0.0148], ["Ga", 0.1666, 0.6676, 0.0553], ["Ga", 0.3336, 0.9994, 0.055], ["Ga", 0.1657, 0.1665, 0.055], ["Ga", 0.3339, 0.5004, 0.0542], ["Ga", 0.501, 0.8346, 0.0549], ["Ga", 0.5004, 0.3336, 0.0539], ["Ga", 0.6665, 0.6672, 0.0552], ["Ga", 0.8328, 0.0006, 0.0554], ["Ga", 0.6665, 0.1666, 0.0541], ["Ga", 0.8328, 0.5006, 0.0555], ["Ga", 0.9996, 0.8332, 0.0549], ["Ga", 0.9997, 0.3339, 0.0554], ["N", 0.0, 0.5, 0.0685], ["N", 0.1667, 0.8333, 0.0685], ["N", 0.0, 0.0, 0.0685], ["N", 0.1667, 0.3333, 0.0685], ["N", 0.3333, 0.6667, 0.0685], ["N", 0.3333, 0.1667, 0.0685], ["N", 0.5, 0.5, 0.0685], ["N", 0.6667, 0.8333, 0.0685], ["N", 0.5, 0.0, 0.0685], ["N", 0.6667, 0.3333, 0.0685], ["N", 0.8333, 0.6667, 0.0685], ["N", 0.8333, 0.1667, 0.0685], ["Ga", 0.0, 0.5, 0.1099], ["Ga", 0.1667, 0.8333, 0.1099], ["Ga", 0.0, 0.0, 0.1099], ["Ga", 0.1667, 0.3333, 0.1099], ["Ga", 0.3333, 0.6667, 0.1099], ["Ga", 0.3333, 0.1667, 0.1099], ["Ga", 0.5, 0.5, 0.1099], ["Ga", 0.6667, 0.8333, 0.1099], ["Ga", 0.5, 0.0, 0.1099], ["Ga", 0.6667, 0.3333, 0.1099], ["Ga", 0.8333, 0.6667, 0.1099], ["Ga", 0.8333, 0.1667, 0.1099], ["N", 0.1667, 0.6667, 0.1234], ["N", 0.3333, 1.0, 0.1234], ["N", 0.1667, 0.1667, 0.1234], ["N", 0.3333, 0.5, 0.1234], ["N", 0.5, 0.8333, 0.1234], ["N", 0.5, 0.3333, 0.1234], ["N", 0.6667, 0.6667, 0.1234], ["N", 0.8333, 1.0, 0.1234], ["N", 0.6667, 0.1667, 0.1234], ["N", 0.8333, 0.5, 0.1234], ["N", 0.0, 0.8333, 0.1234], ["N", 1.0, 0.3333, 0.1234], ["Ga", 0.1667, 0.6667, 0.1648], ["Ga", 0.3333, 1.0, 0.1648], ["Ga", 0.1667, 0.1667, 0.1648], ["Ga", 0.3333, 0.5, 0.1648], ["Ga", 0.5, 0.8333, 0.1648], ["Ga", 0.5, 0.3333, 0.1648], ["Ga", 0.6667, 0.6667, 0.1648], ["Ga", 0.8333, 1.0, 0.1648], ["Ga", 0.6667, 0.1667, 0.1648], ["Ga", 0.8333, 0.5, 0.1648], ["Ga", 0.0, 0.8333, 0.1648], ["Ga", 1.0, 0.3333, 0.1648], ["N", 0.0, 0.5, 0.1784], ["N", 0.1667, 0.8333, 0.1784], ["N", 0.0, 0.0, 0.1784], ["N", 0.1667, 0.3333, 0.1784], ["N", 0.3333, 0.6667, 0.1784], ["N", 0.3333, 0.1667, 0.1784], ["N", 0.5, 0.5, 0.1784], ["N", 0.6667, 0.8333, 0.1784], ["N", 0.5, 0.0, 0.1784], ["N", 0.6667, 0.3333, 0.1784], ["N", 0.8333, 0.6667, 0.1784], ["N", 0.8333, 0.1667, 0.1784], ["Ga", 0.0, 0.5, 0.2198], ["Ga", 0.1667, 0.8333, 0.2198], ["Ga", 0.0, 0.0, 0.2198], ["Ga", 0.1667, 0.3333, 0.2198], ["Ga", 0.3333, 0.6667, 0.2198], ["Ga", 0.3333, 0.1667, 0.2198], ["Ga", 0.5, 0.5, 0.2198], ["Ga", 0.6667, 0.8333, 0.2198], ["Ga", 0.5, 0.0, 0.2198], ["Ga", 0.6667, 0.3333, 0.2198], ["Ga", 0.8333, 0.6667, 0.2198], ["Ga", 0.8333, 0.1667, 0.2198], ["N", 0.1667, 0.6667, 0.2333], ["N", 0.3333, 1.0, 0.2333], ["N", 0.1667, 0.1667, 0.2333], ["N", 0.3333, 0.5, 0.2333], ["N", 0.5, 0.8333, 0.2333], ["N", 0.5, 0.3333, 0.2333], ["N", 0.6667, 0.6667, 0.2333], ["N", 0.8333, 1.0, 0.2333], ["N", 0.6667, 0.1667, 0.2333], ["N", 0.8333, 0.5, 0.2333], ["N", 0.0, 0.8333, 0.2333], ["N", 1.0, 0.3333, 0.2333], ["H", 0.3333, 1.0, 0.2549], ["H", 0.1667, 0.1667, 0.2549], ["H", 0.3333, 0.5, 0.2549], ["H", 0.5, 0.8333, 0.2549], ["H", 0.6667, 0.6667, 0.2549], ["H", 0.6667, 0.1667, 0.2549], ["H", 0.8333, 0.5, 0.2549], ["H", 0.0, 0.8333, 0.2549], ["H", 1.0, 0.3333, 0.2549], ["N", 0.2161, 0.7963, 0.6326], ["O", 0.8942, 0.2585, 0.8841], ["N", 0.8205, 0.4744, 0.7065], ["O", 0.6477, 0.3552, 0.8212], ["B", 0.7381, 0.758, 0.8557], ["O", 0.6752, 0.3563, 0.6303], ["O", 0.7993, 0.6502, 0.962], ["O", 0.3273, 0.3243, 0.7841], ["N", 0.6729, 0.1796, 0.7235], ["O", 0.6273, 0.7332, 0.8722], ["O", 0.132, 0.3203, 0.9628], ["Ti", 0.2945, 0.3643, 0.7043], ["Ti", 0.8332, 0.4494, 0.826], ["O", 0.2149, 0.0142, 0.8697], ["B", 0.876, 0.6205, 0.7107], ["N", 0.9502, 0.7003, 0.685], ["B", 0.8554, 0.4568, 0.95], ["Ti", 0.2031, 0.1658, 0.6528], ["O", 0.1483, 0.009, 0.9242], ["B", 0.1884, 0.992, 0.9506], ["O", 0.618, 0.7733, 0.6307], ["B", 0.8686, 0.2325, 0.6595], ["O", 0.6532, 0.9661, 0.8939], ["O", 0.436, 0.8518, 0.727], ["B", 0.6728, 0.6028, 0.9491], ["O", 0.5268, 0.6724, 0.7452], ["O", 0.7112, 0.0561, 0.7768], ["O", 0.008, 0.5582, 0.6298], ["O", 0.9943, 0.7502, 0.9043], ["O", 0.3013, 0.8138, 0.9224], ["O", 0.2012, 0.8025, 0.7233], ["O", 0.9681, 0.0246, 0.8767], ["O", 0.7737, 0.8997, 0.7307], ["O", 0.3663, 0.3012, 0.6756], ["O", 0.5443, 0.5329, 0.9605], ["O", 0.6838, 0.6332, 0.919], ["O", 0.9122, 0.9775, 0.6801], ["B", 0.0067, 0.2333, 0.9511], ["Ti", 0.8649, 0.3305, 0.708], ["Ti", 0.0742, 0.6805, 0.9297], ["O", 0.3895, 0.9237, 0.849], ["Ti", 0.7897, 0.001, 0.8067], ["O", 0.8668, 0.8611, 0.7857], ["O", 0.5044, 0.4816, 0.6316], ["B", 0.2944, 0.6902, 0.9103], ["N", 0.4691, 0.9801, 0.958], ["N", 0.2544, 0.4049, 0.7445], ["O", 0.9105, 0.3418, 0.75], ["O", 0.1687, 0.2811, 0.633], ["Ti", 0.7815, 0.5696, 0.8951], ["Ti", 0.8806, 0.0912, 0.898], ["O", 0.8757, 0.187, 0.9621], ["O", 0.0091, 0.1886, 0.9237], ["N", 0.1588, 0.6236, 0.6707], ["O", 0.2731, 0.1069, 0.9649], ["Ti", 0.7273, 0.2094, 0.761], ["Ti", 0.5167, 0.0186, 0.6999], ["Ti", 0.9607, 0.8637, 0.6615], ["B", 0.8171, 0.9097, 0.9507], ["B", 0.2259, 0.3485, 0.7744], ["B", 0.1317, 0.6535, 0.6429], ["Ti", 0.5711, 0.016, 0.8623], ["O", 0.42, 0.6956, 0.9079], ["O", 0.5773, 0.4969, 0.7846], ["O", 0.7804, 0.841, 0.8326], ["B", 0.9777, 0.1178, 0.6886], ["O", 0.3546, 0.1755, 0.6311], ["N", 0.9452, 0.1526, 0.8124], ["N", 0.9134, 0.2004, 0.6857], ["O", 0.4733, 0.9795, 0.6304], ["O", 0.8502, 0.1717, 0.6341], ["B", 0.5081, 0.0833, 0.9377], ["O", 0.4805, 0.4052, 0.7251], ["O", 0.9187, 0.3608, 0.811], ["N", 0.8233, 0.6906, 0.6378], ["N", 0.3797, 0.1099, 0.7239], ["O", 0.8811, 0.6114, 0.8076], ["B", 0.2983, 0.7719, 0.7354], ["Ti", 0.0648, 0.9425, 0.892], ["Ti", 0.1597, 0.7904, 0.686], ["O", 0.2446, 0.6589, 0.7531], ["O", 0.0776, 0.4672, 0.7114], ["O", 0.607, 0.6972, 0.6875], ["Ti", 0.9697, 0.4414, 0.891], ["O", 0.1443, 0.8518, 0.9597], ["Ti", 0.1943, 0.0518, 0.7131], ["O", 0.6376, 0.3962, 0.8914], ["O", 0.6486, 0.482, 0.6723], ["O", 0.0944, 0.8769, 0.8215], ["O", 0.0665, 0.9718, 0.7411], ["Ti", 0.5239, 0.3121, 0.6535], ["O", 0.8961, 0.5032, 0.8635], ["O", 0.8116, 0.9118, 0.9209], ["O", 0.377, 0.1441, 0.8155], ["O", 0.8469, 0.346, 0.6657], ["O", 0.7369, 0.3644, 0.9621], ["N", 0.8809, 0.4958, 0.9196], ["Ti", 0.5068, 0.3104, 0.796], ["Ti", 0.2772, 0.9908, 0.8362], ["Ti", 0.1222, 0.4679, 0.7518], ["N", 0.1531, 0.9621, 0.6778], ["Ti", 0.8864, 0.8487, 0.7472], ["O", 0.5875, 0.2664, 0.766], ["B", 0.9979, 0.2935, 0.8046], ["O", 0.5443, 0.2021, 0.6808], ["N", 0.1503, 0.588, 0.9051], ["Ti", 0.6002, 0.8037, 0.715], ["Ti", 0.6326, 0.6438, 0.651], ["O", 0.8163, 0.6945, 0.8608], ["N", 0.1288, 0.182, 0.6969], ["O", 0.3627, 0.904, 0.6739], ["O", 0.9868, 0.541, 0.9632], ["B", 0.1677, 0.5253, 0.6884], ["B", 0.3688, 0.8399, 0.9498], ["O", 0.6715, 0.0159, 0.8344], ["Ti", 0.6148, 0.7871, 0.9071], ["N", 0.5411, 0.1723, 0.9179], ["B", 0.3564, 0.8964, 0.6446], ["O", 0.3225, 0.7202, 0.9643], ["O", 0.8548, 0.6801, 0.7341], ["Ti", 0.468, 0.4986, 0.7563], ["O", 0.0536, 0.9968, 0.6313], ["N", 0.1199, 0.3708, 0.7869], ["O", 0.6081, 0.1944, 0.8687], ["O", 0.6234, 0.9551, 0.6902], ["Ti", 0.8252, 0.512, 0.6631], ["O", 0.2739, 0.4953, 0.6858], ["B", 0.5925, 0.2525, 0.8932], ["O", 0.9408, 0.9621, 0.9638], ["Ti", 0.9111, 0.7825, 0.8165], ["Ti", 0.5426, 0.2663, 0.7216], ["O", 0.6833, 0.8454, 0.9615]]}, "structure_after_r2scan": {"lattice_angstrom": [[9.567, 5.524, 0.0], [-9.567, 5.524, 0.0], [0.0, 0.0, 47.267]], "sites_fractional": [["Ga", 0.9983, 0.5025, 0.5922], ["Ga", 0.1713, 0.8301, 0.5947], ["Ga", 0.004, 0.9965, 0.5937], ["Ga", 0.1646, 0.3257, 0.595], ["Ga", 0.3347, 0.6665, 0.5869], ["Ga", 0.335, 0.165, 0.5917], ["Ga", 0.5017, 0.4968, 0.593], ["Ga", 0.6643, 0.8271, 0.5943], ["Ga", 0.4985, 0.9992, 0.5927], ["Ga", 0.6685, 0.3344, 0.5921], ["Ga", 0.8323, 0.6671, 0.5971], ["Ga", 0.8336, 0.1659, 0.5957], ["N", 0.1676, 0.664, 0.5781], ["N", 0.3316, 0.9973, 0.5792], ["N", 0.167, 0.1643, 0.5792], ["N", 0.3312, 0.4957, 0.581], ["N", 0.5018, 0.8335, 0.5793], ["N", 0.5002, 0.3311, 0.5787], ["N", 0.6675, 0.6638, 0.5795], ["N", 0.834, 0.9973, 0.5819], ["N", 0.6679, 0.1649, 0.5805], ["N", 0.8333, 0.5027, 0.5797], ["N", 0.0025, 0.828, 0.5811], ["N", 0.0012, 0.3337, 0.5815], ["Ga", 0.1654, 0.6667, 0.5375], ["Ga", 0.3325, 0.9993, 0.5385], ["Ga", 0.1665, 0.166, 0.5385], ["Ga", 0.3329, 0.4975, 0.5384], ["Ga", 0.5021, 0.835, 0.5379], ["Ga", 0.5002, 0.333, 0.5382], ["Ga", 0.6679, 0.6664, 0.5389], ["Ga", 0.8336, 0.9997, 0.5397], ["Ga", 0.6674, 0.1667, 0.539], ["Ga", 0.833, 0.5016, 0.5388], ["Ga", 0.9998, 0.8317, 0.5396], ["Ga", 0.0001, 0.3332, 0.5395], ["N", 0.0, 0.5, 0.5251], ["N", 0.1667, 0.8333, 0.5251], ["N", 0.0, 0.0, 0.5251], ["N", 0.1667, 0.3333, 0.5251], ["N", 0.3333, 0.6667, 0.5251], ["N", 0.3333, 0.1667, 0.5251], ["N", 0.5, 0.5, 0.5251], ["N", 0.6667, 0.8333, 0.5251], ["N", 0.5, 0.0, 0.5251], ["N", 0.6667, 0.3333, 0.5251], ["N", 0.8333, 0.6667, 0.5251], ["N", 0.8333, 0.1667, 0.5251], ["Ga", 0.0, 0.5, 0.4837], ["Ga", 0.1667, 0.8333, 0.4837], ["Ga", 0.0, 0.0, 0.4837], ["Ga", 0.1667, 0.3333, 0.4837], ["Ga", 0.3333, 0.6667, 0.4837], ["Ga", 0.3333, 0.1667, 0.4837], ["Ga", 0.5, 0.5, 0.4837], ["Ga", 0.6667, 0.8333, 0.4837], ["Ga", 0.5, 0.0, 0.4837], ["Ga", 0.6667, 0.3333, 0.4837], ["Ga", 0.8333, 0.6667, 0.4837], ["Ga", 0.8333, 0.1667, 0.4837], ["N", 0.1667, 0.6667, 0.4702], ["N", 0.3333, 1.0, 0.4702], ["N", 0.1667, 0.1667, 0.4702], ["N", 0.3333, 0.5, 0.4702], ["N", 0.5, 0.8333, 0.4702], ["N", 0.5, 0.3333, 0.4702], ["N", 0.6667, 0.6667, 0.4702], ["N", 0.8333, 1.0, 0.4702], ["N", 0.6667, 0.1667, 0.4702], ["N", 0.8333, 0.5, 0.4702], ["N", 0.0, 0.8333, 0.4702], ["N", 1.0, 0.3333, 0.4702], ["Ga", 0.1667, 0.6667, 0.4288], ["Ga", 0.3333, 1.0, 0.4288], ["Ga", 0.1667, 0.1667, 0.4288], ["Ga", 0.3333, 0.5, 0.4288], ["Ga", 0.5, 0.8333, 0.4288], ["Ga", 0.5, 0.3333, 0.4288], ["Ga", 0.6667, 0.6667, 0.4288], ["Ga", 0.8333, 1.0, 0.4288], ["Ga", 0.6667, 0.1667, 0.4288], ["Ga", 0.8333, 0.5, 0.4288], ["Ga", 0.0, 0.8333, 0.4288], ["Ga", 1.0, 0.3333, 0.4288], ["N", 0.0, 0.5, 0.4152], ["N", 0.1667, 0.8333, 0.4152], ["N", 0.0, 0.0, 0.4152], ["N", 0.1667, 0.3333, 0.4152], ["N", 0.3333, 0.6667, 0.4152], ["N", 0.3333, 0.1667, 0.4152], ["N", 0.5, 0.5, 0.4152], ["N", 0.6667, 0.8333, 0.4152], ["N", 0.5, 0.0, 0.4152], ["N", 0.6667, 0.3333, 0.4152], ["N", 0.8333, 0.6667, 0.4152], ["N", 0.8333, 0.1667, 0.4152], ["Ga", 0.0, 0.5, 0.3738], ["Ga", 0.1667, 0.8333, 0.3738], ["Ga", 0.0, 0.0, 0.3738], ["Ga", 0.1667, 0.3333, 0.3738], ["Ga", 0.3333, 0.6667, 0.3738], ["Ga", 0.3333, 0.1667, 0.3738], ["Ga", 0.5, 0.5, 0.3738], ["Ga", 0.6667, 0.8333, 0.3738], ["Ga", 0.5, 0.0, 0.3738], ["Ga", 0.6667, 0.3333, 0.3738], ["Ga", 0.8333, 0.6667, 0.3738], ["Ga", 0.8333, 0.1667, 0.3738], ["N", 0.1667, 0.6667, 0.3603], ["N", 0.3333, 1.0, 0.3603], ["N", 0.1667, 0.1667, 0.3603], ["N", 0.3333, 0.5, 0.3603], ["N", 0.5, 0.8333, 0.3603], ["N", 0.5, 0.3333, 0.3603], ["N", 0.6667, 0.6667, 0.3603], ["N", 0.8333, 1.0, 0.3603], ["N", 0.6667, 0.1667, 0.3603], ["N", 0.8333, 0.5, 0.3603], ["N", 0.0, 0.8333, 0.3603], ["N", 1.0, 0.3333, 0.3603], ["H", 0.3333, 1.0, 0.3387], ["H", 0.1667, 0.1667, 0.3387], ["H", 0.3333, 0.5, 0.3387], ["H", 0.5, 0.8333, 0.3387], ["H", 0.6667, 0.6667, 0.3387], ["H", 0.6667, 0.1667, 0.3387], ["H", 0.8333, 0.5, 0.3387], ["H", 0.0, 0.8333, 0.3387], ["H", 1.0, 0.3333, 0.3387], ["Ga", 0.0, 0.5066, 0.0023], ["Ga", 0.1651, 0.8365, 0.0004], ["Ga", 0.9931, 0.9994, 0.0009], ["Ga", 0.1636, 0.3348, 0.0003], ["Ga", 0.3349, 0.673, 0.001], ["Ga", 0.3272, 0.1617, 0.001], ["Ga", 0.5058, 0.505, 0.9981], ["Ga", 0.668, 0.8365, 0.0014], ["Ga", 0.4997, 0.0008, 0.9986], ["Ga", 0.6749, 0.3393, 0.9991], ["Ga", 0.8299, 0.6683, 0.0006], ["Ga", 0.8379, 0.1722, 0.9999], ["N", 0.1671, 0.6716, 0.0141], ["N", 0.3342, 0.9981, 0.0142], ["N", 0.1625, 0.1671, 0.014], ["N", 0.3358, 0.503, 0.0116], ["N", 0.5023, 0.8377, 0.0138], ["N", 0.5004, 0.3326, 0.0111], ["N", 0.6657, 0.6693, 0.0146], ["N", 0.8313, 0.0048, 0.015], ["N", 0.6667, 0.1679, 0.012], ["N", 0.8332, 0.5049, 0.015], ["N", 0.9984, 0.8341, 0.0136], ["N", 0.0004, 0.3408, 0.0145], ["Ga", 0.1666, 0.6676, 0.0553], ["Ga", 0.3338, 0.9993, 0.055], ["Ga", 0.1657, 0.1664, 0.055], ["Ga", 0.3341, 0.5003, 0.054], ["Ga", 0.5009, 0.8347, 0.0549], ["Ga", 0.5005, 0.3336, 0.0538], ["Ga", 0.6666, 0.6669, 0.0552], ["Ga", 0.8331, 0.0007, 0.0554], ["Ga", 0.6666, 0.1664, 0.054], ["Ga", 0.833, 0.5007, 0.0555], ["Ga", 0.9996, 0.8331, 0.0549], ["Ga", 0.9998, 0.3339, 0.0553], ["N", 0.0, 0.5, 0.0685], ["N", 0.1667, 0.8333, 0.0685], ["N", 0.0, 0.0, 0.0685], ["N", 0.1667, 0.3333, 0.0685], ["N", 0.3333, 0.6667, 0.0685], ["N", 0.3333, 0.1667, 0.0685], ["N", 0.5, 0.5, 0.0685], ["N", 0.6667, 0.8333, 0.0685], ["N", 0.5, 0.0, 0.0685], ["N", 0.6667, 0.3333, 0.0685], ["N", 0.8333, 0.6667, 0.0685], ["N", 0.8333, 0.1667, 0.0685], ["Ga", 0.0, 0.5, 0.1099], ["Ga", 0.1667, 0.8333, 0.1099], ["Ga", 0.0, 0.0, 0.1099], ["Ga", 0.1667, 0.3333, 0.1099], ["Ga", 0.3333, 0.6667, 0.1099], ["Ga", 0.3333, 0.1667, 0.1099], ["Ga", 0.5, 0.5, 0.1099], ["Ga", 0.6667, 0.8333, 0.1099], ["Ga", 0.5, 0.0, 0.1099], ["Ga", 0.6667, 0.3333, 0.1099], ["Ga", 0.8333, 0.6667, 0.1099], ["Ga", 0.8333, 0.1667, 0.1099], ["N", 0.1667, 0.6667, 0.1234], ["N", 0.3333, 1.0, 0.1234], ["N", 0.1667, 0.1667, 0.1234], ["N", 0.3333, 0.5, 0.1234], ["N", 0.5, 0.8333, 0.1234], ["N", 0.5, 0.3333, 0.1234], ["N", 0.6667, 0.6667, 0.1234], ["N", 0.8333, 1.0, 0.1234], ["N", 0.6667, 0.1667, 0.1234], ["N", 0.8333, 0.5, 0.1234], ["N", 0.0, 0.8333, 0.1234], ["N", 1.0, 0.3333, 0.1234], ["Ga", 0.1667, 0.6667, 0.1648], ["Ga", 0.3333, 1.0, 0.1648], ["Ga", 0.1667, 0.1667, 0.1648], ["Ga", 0.3333, 0.5, 0.1648], ["Ga", 0.5, 0.8333, 0.1648], ["Ga", 0.5, 0.3333, 0.1648], ["Ga", 0.6667, 0.6667, 0.1648], ["Ga", 0.8333, 1.0, 0.1648], ["Ga", 0.6667, 0.1667, 0.1648], ["Ga", 0.8333, 0.5, 0.1648], ["Ga", 0.0, 0.8333, 0.1648], ["Ga", 1.0, 0.3333, 0.1648], ["N", 0.0, 0.5, 0.1784], ["N", 0.1667, 0.8333, 0.1784], ["N", 0.0, 0.0, 0.1784], ["N", 0.1667, 0.3333, 0.1784], ["N", 0.3333, 0.6667, 0.1784], ["N", 0.3333, 0.1667, 0.1784], ["N", 0.5, 0.5, 0.1784], ["N", 0.6667, 0.8333, 0.1784], ["N", 0.5, 0.0, 0.1784], ["N", 0.6667, 0.3333, 0.1784], ["N", 0.8333, 0.6667, 0.1784], ["N", 0.8333, 0.1667, 0.1784], ["Ga", 0.0, 0.5, 0.2198], ["Ga", 0.1667, 0.8333, 0.2198], ["Ga", 0.0, 0.0, 0.2198], ["Ga", 0.1667, 0.3333, 0.2198], ["Ga", 0.3333, 0.6667, 0.2198], ["Ga", 0.3333, 0.1667, 0.2198], ["Ga", 0.5, 0.5, 0.2198], ["Ga", 0.6667, 0.8333, 0.2198], ["Ga", 0.5, 0.0, 0.2198], ["Ga", 0.6667, 0.3333, 0.2198], ["Ga", 0.8333, 0.6667, 0.2198], ["Ga", 0.8333, 0.1667, 0.2198], ["N", 0.1667, 0.6667, 0.2333], ["N", 0.3333, 1.0, 0.2333], ["N", 0.1667, 0.1667, 0.2333], ["N", 0.3333, 0.5, 0.2333], ["N", 0.5, 0.8333, 0.2333], ["N", 0.5, 0.3333, 0.2333], ["N", 0.6667, 0.6667, 0.2333], ["N", 0.8333, 1.0, 0.2333], ["N", 0.6667, 0.1667, 0.2333], ["N", 0.8333, 0.5, 0.2333], ["N", 0.0, 0.8333, 0.2333], ["N", 1.0, 0.3333, 0.2333], ["H", 0.3333, 1.0, 0.2549], ["H", 0.1667, 0.1667, 0.2549], ["H", 0.3333, 0.5, 0.2549], ["H", 0.5, 0.8333, 0.2549], ["H", 0.6667, 0.6667, 0.2549], ["H", 0.6667, 0.1667, 0.2549], ["H", 0.8333, 0.5, 0.2549], ["H", 0.0, 0.8333, 0.2549], ["H", 1.0, 0.3333, 0.2549], ["N", 0.217, 0.7963, 0.6324], ["O", 0.9016, 0.2546, 0.8835], ["N", 0.8201, 0.4701, 0.7057], ["O", 0.6625, 0.3605, 0.8207], ["B", 0.7388, 0.7484, 0.8546], ["O", 0.6734, 0.356, 0.6304], ["O", 0.8029, 0.6487, 0.9618], ["O", 0.3422, 0.3371, 0.7844], ["N", 0.6736, 0.1727, 0.7231], ["O", 0.6284, 0.723, 0.8711], ["O", 0.132, 0.3148, 0.9626], ["Ti", 0.2928, 0.3617, 0.7043], ["Ti", 0.8482, 0.453, 0.8259], ["O", 0.2392, 0.0293, 0.8704], ["B", 0.8749, 0.6158, 0.7099], ["N", 0.948, 0.6958, 0.6843], ["B", 0.8581, 0.456, 0.9497], ["Ti", 0.2001, 0.1657, 0.6525], ["O", 0.1514, 0.0053, 0.9241], ["B", 0.1916, 0.9884, 0.9505], ["O", 0.6199, 0.7735, 0.6309], ["B", 0.8673, 0.2299, 0.6589], ["O", 0.6578, 0.961, 0.8915], ["O", 0.434, 0.8462, 0.7269], ["B", 0.677, 0.6007, 0.9487], ["O", 0.5182, 0.6646, 0.7449], ["O", 0.7189, 0.0499, 0.7759], ["O", 0.0068, 0.5603, 0.6295], ["O", 0.0049, 0.7493, 0.9027], ["O", 0.3019, 0.8085, 0.9221], ["O", 0.1994, 0.796, 0.7231], ["O", 0.9729, 0.0133, 0.877], ["O", 0.7683, 0.8911, 0.7314], ["O", 0.3639, 0.2939, 0.6756], ["O", 0.5481, 0.5309, 0.96], ["O", 0.6904, 0.6302, 0.9185], ["O", 0.91, 0.9723, 0.6809], ["B", 0.0065, 0.2271, 0.9509], ["Ti", 0.8665, 0.3267, 0.7069], ["Ti", 0.0784, 0.6792, 0.9293], ["O", 0.395, 0.9212, 0.8468], ["Ti", 0.7977, 0.999, 0.8062], ["O", 0.8789, 0.8596, 0.7855], ["O", 0.4999, 0.4811, 0.6315], ["B", 0.2973, 0.6861, 0.9099], ["N", 0.4707, 0.9768, 0.9575], ["N", 0.2508, 0.3928, 0.7436], ["O", 0.9124, 0.3368, 0.749], ["O", 0.1667, 0.2821, 0.6329], ["Ti", 0.7859, 0.5655, 0.8943], ["Ti", 0.8845, 0.0852, 0.8971], ["O", 0.876, 0.1835, 0.9619], ["O", 0.0083, 0.1805, 0.9236], ["N", 0.1623, 0.6223, 0.67], ["O", 0.2738, 0.1037, 0.9649], ["Ti", 0.7302, 0.2018, 0.7603], ["Ti", 0.5167, 0.0131, 0.6997], ["Ti", 0.9582, 0.8599, 0.6619], ["B", 0.8161, 0.9081, 0.951], ["B", 0.2324, 0.3482, 0.7741], ["B", 0.132, 0.6535, 0.6427], ["Ti", 0.5755, 0.0132, 0.8607], ["O", 0.4239, 0.6938, 0.9074], ["O", 0.5937, 0.4983, 0.7822], ["O", 0.7834, 0.8349, 0.832], ["B", 0.9763, 0.1145, 0.6883], ["O", 0.3528, 0.1743, 0.631], ["N", 0.9523, 0.1514, 0.8123], ["N", 0.9129, 0.1973, 0.6849], ["O", 0.4734, 0.9813, 0.6306], ["O", 0.8449, 0.1661, 0.6338], ["B", 0.5126, 0.0797, 0.9369], ["O", 0.4791, 0.3986, 0.7246], ["O", 0.9277, 0.3603, 0.8108], ["N", 0.8195, 0.6849, 0.6376], ["N", 0.3774, 0.1053, 0.7239], ["O", 0.8994, 0.6142, 0.8069], ["B", 0.2961, 0.7653, 0.7352], ["Ti", 0.0818, 0.9431, 0.8908], ["Ti", 0.1572, 0.7848, 0.6861], ["O", 0.2428, 0.6517, 0.7527], ["O", 0.0801, 0.464, 0.7104], ["O", 0.6037, 0.6901, 0.6879], ["Ti", 0.9743, 0.4369, 0.8912], ["O", 0.1476, 0.8489, 0.9595], ["Ti", 0.1931, 0.05, 0.7121], ["O", 0.6442, 0.3922, 0.8906], ["O", 0.6457, 0.4778, 0.6721], ["O", 0.1003, 0.8809, 0.8242], ["O", 0.0632, 0.9666, 0.7393], ["Ti", 0.5208, 0.3058, 0.6545], ["O", 0.9074, 0.5038, 0.8634], ["O", 0.8067, 0.9104, 0.9212], ["O", 0.3863, 0.1488, 0.8148], ["O", 0.8512, 0.3467, 0.6648], ["O", 0.7391, 0.3643, 0.9619], ["N", 0.8861, 0.494, 0.9193], ["Ti", 0.5203, 0.3148, 0.796], ["Ti", 0.2879, 0.9968, 0.8361], ["Ti", 0.1207, 0.4606, 0.7511], ["N", 0.1505, 0.9559, 0.6773], ["Ti", 0.8851, 0.842, 0.747], ["O", 0.5922, 0.2608, 0.7658], ["B", 0.0053, 0.292, 0.8043], ["O", 0.5456, 0.1977, 0.6809], ["N", 0.1544, 0.5844, 0.9046], ["Ti", 0.5962, 0.7968, 0.7153], ["Ti", 0.6281, 0.6398, 0.6512], ["O", 0.8154, 0.6823, 0.8591], ["N", 0.1281, 0.18, 0.6955], ["O", 0.3605, 0.9029, 0.6739], ["O", 0.9899, 0.5399, 0.9629], ["B", 0.1705, 0.5239, 0.6875], ["B", 0.3708, 0.8365, 0.9494], ["O", 0.6791, 0.0161, 0.8331], ["Ti", 0.6171, 0.7831, 0.9057], ["N", 0.5465, 0.1688, 0.9171], ["B", 0.356, 0.8972, 0.6448], ["O", 0.3246, 0.7169, 0.9639], ["O", 0.8523, 0.6746, 0.7333], ["Ti", 0.4721, 0.4939, 0.756], ["O", 0.05, 0.9953, 0.6315], ["N", 0.1261, 0.3683, 0.7865], ["O", 0.6097, 0.1895, 0.8675], ["O", 0.6209, 0.9467, 0.6898], ["Ti", 0.8219, 0.5092, 0.662], ["O", 0.2775, 0.495, 0.685], ["B", 0.5972, 0.2479, 0.8923], ["O", 0.9413, 0.9613, 0.9636], ["Ti", 0.9192, 0.7807, 0.8167], ["Ti", 0.5412, 0.2592, 0.7226], ["O", 0.684, 0.8419, 0.9623]]}, "definitions": "The barrier for holes is the channel's valence edge less the insulator's, and that for electrons is the insulator's conduction edge less the channel's. By our own rule, the glass's valence edge passes over one filled level for every 20 anions, which in oxides usually puts it 0.2 to 0.7 eV under the highest, and with nitrogen can put it further. Its conduction edge passes over up to as many empty levels that are spread over fewer than ten atoms.", "run_times": ["r²SCAN and HSE06 on the channel's crystal (4 atoms): 11 s on 16 vCPUs (Intel Xeon).", "melt, quench and vibrations of the glass with PET-MAD, 6 runs (119 atoms): 1,343 to 1,456 s each on 4 vCPUs (Intel Xeon).", "r²SCAN relaxation of the glass in the DFT code, 6 runs (119 atoms): 259 to 943 s each on 16 vCPUs (AMD EPYC, Intel Xeon).", "levels of the glass in the DFT code, once with HSE06 and twice with dielectric-dependent PBE0, 6 runs (119 atoms): 403 to 967 s each on 16 vCPUs (AMD EPYC, Intel Xeon).", "melt and quench of the insulator on the channel with PET-MAD, 10 runs (300 atoms): 793 to 1,787 s each on 16 vCPUs (AMD EPYC, Intel Xeon).", "r²SCAN relaxation of the stack in the DFT code, 10 runs (390 atoms): 435 to 872 s each on 16 vCPUs (AMD EPYC, Intel Xeon)."]}